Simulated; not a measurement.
{"formula": "RbNp3O9", "space_group": "P1", "property": "magnetic ground state among collinear orders", "method": {"name": "r²SCAN+U (U = 1 eV on Np)", "program": "dft", "known_error": "Our tests don't give its error for the magnetic order of a compound of Np or Pu, and it can choose the wrong order, or give one to a crystal that really has none."}, "notes": ["The moments are spins alone, and a site's is that within a sphere whose radius is about 0.4 of its atom's shortest bond.", "A label such as Np3 counts that element's sites, in the structure's order.", "The values with spin–orbit coupling rest on a further run, with no atom moved and the spins started along c. All the others leave it out. A small change in an actinide's spin doesn't show that the coupling matters little.", "The moments on neptunium are the spins alone, without the orbital moment, which opposes the spin and is usually as large or larger. The real moments on neptunium, and their order, may be quite different, or they may vanish.", "With spin–orbit coupling a gap in r²SCAN+U is usually too narrow, so it needn't be nearer the real one than the gap without.", "With a U, an order of the f orbitals can distort a crystal far more than it really does."], "caution": "Some of these results are doubtful; see the notes after them.", "values": {"magnetic_order": "antiferromagnetic", "kind_of_order_is_decided_in_this_method": true, "net_moment_μB_per_formula_unit": 0.0, "site_moments_μB": {"Np3": [1.03, -1.03], "Np1": [0.99, -0.99], "Np2": [1.79, -1.79], "O8": [0.05, -0.05], "O5": [0.05, -0.05]}, "with_spin_orbit": {"sizes_of_spin_moments_μB": {"Np": {"from": 0.93, "to": 1.62}}}, "without_it_on_the_same_k_points": {"sizes_of_spin_moments_μB": {"Np": {"from": 0.99, "to": 1.79}}}, "list_of_orders": [{"order": "the ground state's order (spins opposed in all of the Np2–Np3 pairs at 3.98 Å, none of the Np1–Np2 pairs at 4.02 Å, all of the Np1–Np3 pairs at 4.05 Å, all of the Np3–Np3 pairs at 4.15 Å and all of the Np1–Np3 pairs at 6.89 Å)", "energy_meV_per_magnetic_atom": -21}, {"order": "spins opposed in all of the Np2–Np3 pairs at 3.98 Å, half of the Np1–Np2 pairs at 4.02 Å, half of the Np1–Np3 pairs at 4.05 Å, all of the Np3–Np3 pairs at 4.15 Å and none of the Np1–Np3 pairs at 6.89 Å", "energy_meV_per_magnetic_atom": -18.7}, {"order": "spins opposed in half of the Np2–Np3 pairs at 3.98 Å, half of the Np1–Np2 pairs at 4.02 Å, all of the Np1–Np3 pairs at 4.05 Å, all of the Np3–Np3 pairs at 4.15 Å and none of the Np1–Np3 pairs at 6.89 Å", "energy_meV_per_magnetic_atom": -18.3}, {"order": "parallel spins", "energy_meV_per_magnetic_atom": 0}]}, "structure": {"cell": {"a": 4.149, "b": 7.964, "c": 8.029, "alpha": 60.8, "beta": 89.77, "gamma": 89.63}, "sites": [["Rb", "1a", 0, 0, 0], ["Np", "1a", 0.5032, 0.4858, 0.0764], ["Np", "1a", 0.5029, 0.4866, 0.576], ["Np", "1a", 0.5035, 0.9864, 0.577], ["O", "1a", 0.0032, 0.4815, 0.582], ["O", "1a", 0.0032, 0.489, 0.0749], ["O", "1a", 0.0033, 0.9875, 0.5837], ["O", "1a", 0.4982, 0.1952, 0.6727], ["O", "1a", 0.5013, 0.5809, 0.253], ["O", "1a", 0.5033, 0.1834, 0.3079], ["O", "1a", 0.5034, 0.7936, 0.8508], ["O", "1a", 0.5049, 0.3903, 0.8996], ["O", "1a", 0.5094, 0.7722, 0.4921]], "relaxed_in": "r²SCAN+U (U = 1 eV on Np)", "starting_structure": "a calculated one from the Alexandria database"}, "ground_state": {"method": "r²SCAN+U", "program": "dft", "energy_above_hull_meV_per_atom": 35}, "notes_on_the_results": {"notes": ["By their coarse meshes of k-points, the list's energies can be several meV off.", "The crystal's structure is within 0.1 Å of space group Pm.", "The crystal's relaxation began in space group P6/mmm with 13 atoms in the primitive cell, and didn't keep that symmetry.", "Spins are opposed in all of the Np2–Np3 pairs at 3.98 Å and in none of the Np1–Np2 pairs at 4.01 Å. The spins form alternating (1 −2 0) layers, 2.7 Å apart. In the usual hexagonal axes of the undistorted crystal, they are (201) layers. The pairs that O bridges at over 140° are Np–O–Np at 3.98 to 4.15 Å (143 to 179°), all opposed; and Np–O–Np at 4.01 Å (143°), all parallel.", "This is the lowest state found from 33 collinear starts. The list's distances and energies, per Np, are from rougher runs with fewer k-points, on the structure relaxed from parallel spins. With the two compared states relaxed and with the full k-points, this state lies 22 meV per Np below parallel spins. The list leaves out further states, from −18.3 up.", "The electrons with a U may settle in several states, and this is the lowest that a search found in this cell. The orbitals with a U have less symmetry than the starting structure, and the atoms were free to follow."]}}